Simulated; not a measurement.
{"formula": "RbMnI2Br", "space_group": "I4cm", "property": "effective masses", "method": {"name": "r²SCAN+U+rVV10 without spin–orbit coupling or phonons, as the bare bands' conductivity masses, averaged over each edge's carriers at 300 K", "program": "Our DFT code and BoltzTraP2 26.3.1", "known_error": "We have no test on magnets, whose masses depend strongly on the functional and the U."}, "notes": ["A carrier's mass is the harmonic mean over directions.", "The distance to the next band is the least at one k-point, among the states within 0.1 eV of the edge.", "Spin–orbit coupling on its heavy atoms can change the masses markedly.", "The moments are held in their order, which a real crystal may have lost at 300 K. Another order, even of nearly the same energy, can halve or double a heavy mass.", "Values are capped at 50 mₑ. A heavier mass is only rough, and the interpolation's noise can make it far too light.", "These masses can depend strongly on the U, and with the same U two codes differed by a quarter in one of our tests. Real carriers in such a crystal may hop as small polarons, which are left out.", "Coordinates of k are in the reciprocal axes of the conventional cell.", "The remaining notes are on the crystal's structure and ground state.", "In our tests on five chlorides and bromides, the gap in r²SCAN with a U was up to 1.5 eV too narrow.", "With spin–orbit coupling a gap in r²SCAN+U+rVV10 is usually too narrow, so it needn't be nearer the real one than the gap without.", "r²SCAN+U+rVV10 can choose the wrong magnetic order, or give one to a crystal that really has none."], "values": {"electron_mass_mₑ": 1.1, "electron_masses_by_direction_mₑ": {"in the ab plane": 0.95, "along c": 1.6}, "electron_density_of_states_mass_mₑ": 1.5, "effective_density_of_conduction_states_at_300_K_per_cm3": 4.6e+19, "conduction_bottom_at": "Γ", "distance_to_the_next_conduction_band_of_its_spin_eV": 0.45, "hole_mass_mₑ": 1.2, "hole_masses_by_direction_mₑ": {"in the ab plane": 0.79, "along c": "over 50"}, "hole_density_of_states_mass_mₑ": 7.2, "effective_density_of_valence_states_at_300_K_per_cm3": 4.8e+20, "valence_top_at": "near k = (0.26, 0.08, 0)", "distance_to_the_next_valence_band_of_its_spin_eV": 0.03}, "structure": {"cell": {"a": 7.739, "c": 12.084}, "sites": [["Rb", "4b", 0.5, 0, 0], ["Mn", "4a", 0, 0, 0.2062], ["I", "8c", 0.1943, 0.6943, 0.2526], ["Br", "4a", 0, 0, -0.0023]], "relaxed_in": "r²SCAN+U+rVV10 (U = 1.7 eV on Mn)", "starting_structure": "a calculated one from the Alexandria database"}, "ground_state": {"method": "r²SCAN+U+rVV10", "program": "our DFT code", "energy_above_hull_meV_per_atom": 53, "magnetic_order": "antiferromagnetic"}, "repeats": [{"of": "a calculation of effective masses", "report": ["Carrier masses, on the structure that our DFT code relaxed, by BoltzTraP2 on VASP's bands in r²SCAN+U+rVV10 without spin–orbit coupling, whose gap is 3.18 eV. They are averaged over the carriers in all of a band edge's valleys at 300 K, with one relaxation time. Below, k is in the reciprocal axes of the conventional cell.", "Electrons, whose edge lies at Γ: 0.99 mₑ in the ab plane and 1.36 along c, with a harmonic mean of 1.09. Their density-of-states mass, with all bands and valleys, is 1.28 mₑ. At the edge's own wavevector, the next band of its spin lies 0.51 eV higher. Among the states within 0.1 eV of the edge, that vertical distance falls to about 0.41 eV.", "Holes, whose edge lies at a point near k = (0.26, 0.08, 0): 0.81 mₑ in the ab plane and 150 along c, with a harmonic mean of 1.21. Their density-of-states mass, with all bands and valleys, is 7.36 mₑ. At the edge's own wavevector, the next band of its spin lies 0.43 eV lower. Among the states within 0.1 eV of the edge, that vertical distance falls to about 0.05 eV.", "A mass over 50 mₑ is only rough, and the interpolation's noise can make it far too light.", "Each run chooses its own uniform k-mesh, which here has 144 points, so part of any difference from another run may be the mesh's.", "These masses can depend strongly on the U, and with the same U two codes differed by a quarter in one of our tests. Real carriers in such a crystal may hop as small polarons, which are left out."], "run_times": {"this_calculation": ["Our DFT code, r²SCAN+U+rVV10 single point (10 atoms, 3×3×3 k-mesh, spin-polarised): 7 s on 4 vCPUs (AMD EPYC).", "Our DFT code, r²SCAN+U+rVV10 single point (10 atoms, 5×5×5 k-mesh, spin-polarised): 21 s on 16 vCPUs (Intel Xeon).", "BoltzTraP2, band interpolation and Boltzmann transport (10 atoms, 10 bands, 694 irreducible k-points): 16 s on 4 vCPUs (AMD EPYC)."]}}], "notes_on_the_results": {"notes": ["Holes, whose edge lies at a point near k = (0.26, 0.08, 0): 0.79 mₑ in the ab plane and 120 along c, with a harmonic mean of 1.18. Their density-of-states mass, with all bands and valleys, is 7.19 mₑ. At the edge's own wavevector, the next band of its spin lies 0.43 eV lower. Among the states within 0.1 eV of the edge, that vertical distance falls to about 0.03 eV."]}, "run_times": {"this_property": ["Our DFT code, r²SCAN+U+rVV10 single point with band energies, 7 runs (10 atoms, 5×5×5 k-mesh, spin-polarised): from 6 s (bands at 1 k-point) to 97 s (bands at 320 k-points) on 16 vCPUs, summing to 5.1 min.", "BoltzTraP2, band interpolation and Boltzmann transport (10 atoms, 10 bands, 699 irreducible k-points): 19 s on 4 vCPUs (AMD EPYC).", "Together these used 83 vCPU-minutes."]}}